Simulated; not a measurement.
{"formula": "RbTbTe4", "space_group": "P4/nbm", "property": "relaxed structure and formation energy", "method": {"name": "r²SCAN+rVV10", "program": "our DFT code"}, "notes": ["A learned potential took the relaxation's first steps, and DFT finished it. No distortion of lower symmetry was looked for, except any that an order of spins or orbitals brings, so the crystal may be unstable against one.", "The values with spin–orbit coupling rest on a further run, with no atom moved. All the others leave it out. In our tests on six compounds, our DFT code and VASP differed by 0.01 eV per atom on average in the coupling's effect on the formation energy.", "The hull is built from a list of measured and predicted phases of these elements, in the same method. Most of those were relaxed by a learned potential and then loosely by DFT, which in a few left the potential's cell as it was.", "The formation energy is relative to bcc Rb, hcp Tb (taken without spin, though weak 5d moments would lower that metal by about 20 meV per atom in r²SCAN with 4f frozen) and trigonal Te.", "Our list of phases has no other structure of this formula, so none was compared.", "Tb is calculated as trivalent, with its 4f electrons held in the core, so their moment and levels are left out. Its PAW file is pslibrary's, regenerated with an added f projector that was set by agreement with VASP.", "Holding 4f in the core leaves false steps in formation energy from one lanthanide to the next. The energy above the hull mostly cancels these steps. A frozen 4f shell overstates the lanthanides' contraction. In our r²SCAN tests against measured cells, insulators' volumes were typically 2% too large with Pr or Nd and 1 to 2% too small with Dy to Tm, against 0.5% too large with Y, La or Lu.", "Without spin–orbit coupling, a narrow gap in r²SCAN+rVV10 of a compound of Sb, Te, Hg or Tl can be too wide as well as too narrow.", "Its values with spin–orbit coupling are our DFT code's without it, plus the changes that VASP finds in r²SCAN, since our DFT code can't add it with our PAW files that hold 4f electrons in the core."], "caution": "Some of these results are doubtful; see the notes after them.", "structure": {"origin_choice": 2, "cell": {"a": 6.849, "c": 8.967}, "sites": [["Rb", "2a", 0.25, 0.25, 0], ["Tb", "2b", 0.25, 0.25, 0.5], ["Te", "8m", 0.1055, 0.8945, 0.2963]], "relaxed_in": "r²SCAN+rVV10", "before_relaxation": {"source": "a calculated one, made by putting other elements into a structure from the Materials Project or the Crystallography Open Database and relaxing it with the learned potential PET-OMat", "space_group": "P4/nbm", "origin_choice": 2, "cell": {"a": 6.899, "c": 9.207}, "sites": [["Rb", "2a", 0.25, 0.25, 0], ["Tb", "2b", 0.25, 0.25, 0.5], ["Te", "8m", 0.1045, 0.8955, 0.3015]]}}, "values": {"formation_energy_eV_per_atom": -1.119, "energy_above_hull_meV_per_atom": 0, "band_gap_eV": 0.35, "gap_is_direct": false, "least_direct_gap_eV": 1.19, "density_g_per_cm3": 5.96, "volume_Å3_per_atom": 35.06, "magnetic_order_without_4f_moments": "none", "formation_energy_with_spin_orbit_eV_per_atom": -1.107, "band_gap_with_spin_orbit_eV": 0.3, "least_direct_gap_with_spin_orbit_eV": 1.13, "dimensions_of_bonding": 3, "is_polar": false, "nearest_neighbours_Å": {"Te–Te": 2.8, "Tb–Te": 3.2, "Rb–Te": 3.74}, "neighbours": {"Rb": "8 Te at 3.74 Å", "Tb": "8 Te at 3.20 Å [TbTe₈ square antiprism]", "Te": "1 Te at 2.80 Å, 2 Tb at 3.20 Å and 2 Rb at 3.74 Å"}, "lowest_mixture_of_other_formulas": [{"formula": "TbTe3", "space_group": "Cmcm", "share_of_atoms": 0.381, "formation_energy_eV_per_atom": -1.105, "structure_is_from": "the Materials Project"}, {"formula": "Rb2Te5", "space_group": "C2/m", "share_of_atoms": 0.333, "formation_energy_eV_per_atom": -0.642, "structure_is_from": "the Materials Project"}, {"formula": "RbTbTe2", "space_group": "P6_3/mmc", "share_of_atoms": 0.286, "formation_energy_eV_per_atom": -1.654, "structure_is_by_analogy": true}], "energy_above_that_mixture_meV_per_atom": -11}, "notes_on_the_results": {"notes": ["With a gap as narrow as this crystal's, r²SCAN+rVV10 can put the wrong valley lowest, as it does in Ge.", "Through its 8 Te, Tb shares edges with 4 Tb. That count leaves out Rb.", "The relaxed crystal is itself among the listed phases, one built by analogy with a form of RbGdTe₄.", "No moments survive from a start with parallel spins.", "The band gap is indirect, from Γ to a point near k = (0.29, 0.29, 0). The least direct gap lies at Γ. Here k is in the reciprocal axes of the conventional cell.", "In VASP's r²SCAN, the gap with spin–orbit coupling is 0.31 eV, against 0.36 eV without it."], "on_the_method": {"known_error": "On compounds with a large volume per atom in our tests, it missed measured formation enthalpies by 0.06 eV per atom and volumes by 1.7% on average. Its competing phases and elements may have used any of our builds. Put on one zero, their energies agreed within 0.13 meV per atom in nine of ten, but about one magnetic run in fifty ended in another state."}}, "run_times": {"relaxation_and_ground_state": ["The learned potential PET-OMat, first guess at the structure, which DFT may not use (12 atoms): 7 s on 4 vCPUs (Intel Xeon).", "Our DFT code, r²SCAN+rVV10 single point, 4 runs (12 atoms): from 12 s (36 k-points, light settings) to 39 s (128 k-points) on 4 vCPUs (Intel Xeon), summing to 94 s.", "Our DFT code, r²SCAN+rVV10 relaxation, 2 runs (12 atoms): 7 s (96 k-points, 4 steps) and 23 s (54 k-points, 7 steps) on 16 vCPUs.", "Our DFT code, r²SCAN+rVV10 single point with band energies (12 atoms, 64 k-points, bands at 39 k-points): 19 s on 16 vCPUs (Intel Xeon).", "Our DFT code, r²SCAN+rVV10 single point with band energies (12 atoms, 64 k-points, bands at 10 k-points): 30 s on 4 vCPUs (Intel Xeon)."]}}